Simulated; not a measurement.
{"formula": "Cs5Sb2Br2", "space_group": "Cmce", "property": "Bader charges", "method": {"name": "r²SCAN+rVV10, with Bader's analysis of the density", "program": "our DFT code", "known_error": "In our tests on over 100 crystals, our DFT code's and VASP's mean charges of an element differed by 0.01 e in the median, and by about 0.3 e at most, in perchlorates, where our DFT code's match a calculation with all the electrons."}, "notes": ["A Bader charge is not an oxidation state: in a salt it's usually smaller, and in an alloy it also counts how the atoms share the space.", "Our own script averages the atoms' charges, and gives any maximum of the density on a bond between two like atoms of a non-metal or metalloid to those atoms.", "The values leave out spin–orbit coupling.", "The remaining notes are on the crystal's structure and ground state.", "r²SCAN+rVV10 can choose the wrong magnetic order, or give one to a crystal that really has none."], "caution": "The crystal's structure or ground state is in some doubt; see the notes after the results.", "values": {"mean_charges_e": {"Cs": 0.75, "Sb": -1.02, "Br": -0.84}, "mean_basin_volumes_Å3": {"Cs": 41.7, "Sb": 56.2, "Br": 47.9}}, "structure": {"cell": {"a": 18.934, "b": 9.42, "c": 9.451}, "sites": [["Cs", "4a", 0, 0, 0], ["Cs", "16g", 0.1463, 0.1754, 0.3269], ["Sb", "8f", 0, 0.104, 0.6043], ["Br", "8d", 0.2022, 0, 0]], "relaxed_in": "r²SCAN+rVV10", "starting_structure": "a calculated one from the Alexandria database"}, "ground_state": {"method": "r²SCAN+rVV10", "program": "our DFT code", "energy_above_hull_meV_per_atom": 29, "magnetic_order": "antiferromagnetic"}, "notes_on_the_results": {"notes": ["The remaining notes are on the crystal's structure and ground state.", "The ground state's band edges weren't searched for again with spin–orbit coupling, so its gap with that may be too wide.", "In r²SCAN+rVV10, a gap as narrow as this crystal's is often half the real one, or less."]}, "run_times": {"this_property": ["Our DFT code, r²SCAN+rVV10 single point with Bader charges (36 atoms, 72 k-points, spin-polarised): 7.2 min on 16 vCPUs (AMD EPYC)."]}}